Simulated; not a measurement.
{"material": "Ag(001) on GeO₂(101) (rutile structure)", "family": "metal films on oxides and halides", "design": {"metal": "Ag(001)", "substrate": "r-GeO2(101)"}, "interface": "Ag(001) on GeO₂(101) (rutile structure)", "metal_structure": "fcc", "model": "A clean film on a clean face, at 0 K. It is strained to a common cell with at least six of its atoms to a layer, and never to a smaller one or a multiple of that, even where the two lattices match, so it usually meets the face at many different sites. The work of adhesion is the work to part them, or twice the metal's surface energy if that is less. The contact angle follows from it by the Young–Dupré equation.", "method": "r²SCAN+rVV10 with PAW at 450 eV, in the DFT code. The learned potential PET-MAD searched for the face's reconstruction and the film's placing, and DFT relaxed the lowest that it found, with the ceramic's lower half held and the film's outer layers rigid. There is no dipole correction. Each material's crystal and surface energy, and an insulator's band edges, were calculated once beforehand, and aren't among this design's timed runs.", "check_against_measurements": {"summary": "The work of adhesion was compared with published wetting, mostly read at second hand (Harding 1970, Ogino 1973, Li 1992, Gladkikh 2015, and others). Nearly all is of liquid drops, whose works were divided by 0.78, the median ratio of the liquids' measured tensions to the calculated surface energies. On 46 pairs, changes were 0.73 J/m² off, against 0.84 for predicting none, but changes of substrate alone were no better than predicting none, and Fe, Co and Ni on silica came out about 1 J/m² too low. So the least change is supported only for a change of metal. A single contact angle, fitted to all pairs, does better, at 0.60. Pairs that reacted in the laboratory were left out, though some are allowed here, such as Ti on MgO. The angle was not scored, and the height and the barrier are unchecked. Three pairs that were found later, on Y₂O₃ and BaTiO₃, were missed by 0.4 to 0.6 J/m², and leave those figures nearly as they are. Only 16 of the listed crystals were compared, so the rest are unchecked, as are films of Sb, Bi and compounds.", "properties": {"work of adhesion": {"bar": "missed, with an error in a change of 0.73 J/m² where at most 0.45 was allowed, and 73% of signs right where 80% were needed", "least_change_taken_as_resolved": "0.8 J/m²"}}, "failed": {"a work of adhesion's change between two substrates": "an error in a change of 0.68 J/m², against a bar of 0.45 and 0.60 for predicting no change"}}, "caution": "Some of these results are doubtful; see the notes after them.", "work_of_adhesion_J_per_m2": 1.19, "work_to_part_J_per_m2": 1.19, "work_to_part_before_sides_relax_J_per_m2": 2.38, "work_to_part_by_PET_MAD_J_per_m2": 0.76, "given_back_as_sides_relax_J_per_m2": {"film": 0.03, "ceramic": 1.16}, "contact_angle_degrees": 95, "metal_surface_energy_J_per_m2": 1.29, "ceramic_surface_energy_mean_of_both_faces_J_per_m2": 2.03, "first_layer_above_highest_ceramic_atom_angstrom": 1.53, "first_layer_to_nearest_ceramic_atom": {"Ag–O": {"least_angstrom": 2.21, "mean_angstrom": 2.47, "film_atoms": 8, "film_atoms_near_the_least": 6, "near_means_within_angstrom": 0.35}, "Ag–Ge": {"least_angstrom": 2.61, "mean_angstrom": 3.17, "film_atoms": 8, "film_atoms_near_the_least": 2, "near_means_within_angstrom": 0.35}}, "in_the_top_angstrom_of_a_cell_of_the_bare_face": "2 O and 2 Ge", "area_angstrom2": 69.3, "film_principal_strains": [0.0647, -0.0207], "angle_as_laid_between_film_shortest_in_plane_bond_and_face_shortest_repeat_degrees": 25.5, "k_mesh": [4, 3, 1], "electron_barrier_with_HSE06_edges_eV": 1.01, "ceramic_HSE06_gap_on_its_mesh_eV": 3.82, "barrier_range_over_the_middle_atoms_eV": 0.58, "barrier_definition": "The bulk's HSE06 conduction edge, lined up on the electrostatic potential at the slab's middle atoms, less the slab's r²SCAN+rVV10 Fermi level. The range is the span of those atoms' line-ups. That span is between single sites of a thin, relaxed slab, and isn't the mean's error. In 173 test designs the innermost atoms alone moved the mean by at most about 0.25 eV.", "bulk_HSE06_and_r2SCAN_edges_seconds_on_16_CPUs": 10, "structure_relaxed_by_PET_MAD": {"cell_angstrom": [[-5.251, 4.398, 0.0], [-5.251, -8.795, 0.0], [0.0, 0.0, 28.09]], "elements": ["O", "O", "O", "O", "O", "O", "Ge", "Ge", "Ge", "Ge", "Ge", "Ge", "O", "O", "O", "O", "O", "O", "O", "O", "O", "O", "O", "O", "Ge", "Ge", "Ge", "Ge", "Ge", "Ge", "O", "O", "O", "O", "O", "O", "O", "O", "O", "O", "O", "O", "Ge", "Ge", "Ge", "Ge", "Ge", "Ge", "O", "O", "O", "O", "O", "O", "O", "O", "O", "O", "O", "O", "Ge", "Ge", "Ge", "Ge", "Ge", "Ge", "O", "O", "O", "O", "O", "O", "Ag", "Ag", "Ag", "Ag", "Ag", "Ag", "Ag", "Ag", "Ag", "Ag", "Ag", "Ag", "Ag", "Ag", "Ag", "Ag", "Ag", "Ag", "Ag", "Ag", "Ag", "Ag", "Ag", "Ag", "Ag", "Ag", "Ag", "Ag", "Ag", "Ag", "Ag", "Ag"], "positions_angstrom": [[-4.482, -5.85, 5.5], [-4.482, 2.945, 5.5], [-4.482, -1.453, 5.5], [-7.107, -0.744, 5.5], [-7.107, -5.141, 5.5], [-1.856, -0.744, 5.5], [-5.96, -1.858, 6.359], [-5.96, -6.256, 6.359], [-5.96, 2.539, 6.359], [-8.584, -4.736, 6.359], [-3.334, -0.338, 6.359], [-3.334, -4.736, 6.359], [-7.234, -2.987, 7.022], [-1.984, 1.41, 7.022], [-1.984, -2.987, 7.022], [-9.86, -3.606, 7.022], [-4.609, 0.791, 7.022], [-4.609, -3.606, 7.022], [-5.839, -1.297, 8.082], [-5.839, -5.695, 8.082], [-5.839, 3.101, 8.082], [-3.214, -5.298, 8.081], [-8.464, -5.298, 8.081], [-3.214, -0.901, 8.081], [-7.322, -2.256, 8.756], [-7.322, -6.653, 8.756], [-2.072, -2.256, 8.756], [-9.948, -4.34, 8.756], [-4.697, 0.057, 8.756], [-4.697, -4.34, 8.756], [-8.826, -3.053, 9.501], [-3.576, 1.344, 9.501], [-3.576, -3.053, 9.501], [-6.201, -3.543, 9.501], [-6.201, -7.941, 9.501], [-6.201, 0.854, 9.501], [-7.378, -1.375, 10.443], [-7.403, -5.731, 10.463], [-2.144, -1.342, 10.442], [-4.763, -5.236, 10.465], [-4.775, 3.554, 10.441], [-4.756, -0.842, 10.44], [-8.862, -2.188, 11.199], [-3.661, 2.262, 11.148], [-3.654, -2.158, 11.141], [-6.279, -4.423, 11.228], [-1.023, -0.04, 11.16], [-6.279, -0.05, 11.133], [-7.754, -3.546, 12.05], [-2.525, 0.891, 11.842], [-2.503, -3.481, 11.836], [-5.131, -7.495, 11.878], [-5.15, 1.322, 11.838], [-5.132, -3.023, 11.925], [-6.34, -0.811, 12.836], [-6.274, -5.24, 12.928], [-1.126, -0.847, 12.925], [-3.69, -5.703, 12.85], [-3.824, 3.032, 12.914], [-3.681, -1.312, 12.916], [-5.343, -6.685, 13.484], [-5.319, 1.998, 13.504], [-5.15, -2.222, 13.578], [-8.042, -4.418, 13.816], [-2.663, 0.205, 13.495], [-7.896, 0.12, 13.449], [-6.188, -2.306, 14.951], [-6.809, -7.421, 14.34], [-6.718, 1.294, 14.393], [-9.458, -3.185, 14.521], [-4.132, 0.805, 14.371], [-4.006, -3.563, 14.373], [-10.322, 7.29, 16.586], [-9.04, 4.562, 16.598], [-7.747, 1.887, 16.475], [-11.699, 3.589, 16.556], [-10.342, 0.606, 16.483], [-8.996, -2.083, 16.499], [-12.908, -0.575, 16.371], [-6.354, 5.53, 16.57], [-4.407, 4.802, 18.531], [-8.348, 6.477, 18.535], [-7.076, 3.698, 18.534], [-11.022, 5.369, 18.546], [-9.688, 2.589, 18.495], [-8.392, -0.143, 18.473], [-12.295, 1.465, 18.477], [-10.989, -1.245, 18.485], [-10.34, 7.272, 20.552], [-9.027, 4.523, 20.552], [-7.714, 1.775, 20.552], [-11.652, 3.424, 20.552], [-10.34, 0.676, 20.552], [-9.027, -2.073, 20.552], [-12.965, -0.424, 20.552], [-6.402, 5.623, 20.552], [-4.433, 4.798, 22.59], [-8.371, 6.447, 22.59], [-7.058, 3.699, 22.59], [-10.996, 5.348, 22.59], [-9.683, 2.6, 22.59], [-8.371, -0.149, 22.59], [-12.309, 1.5, 22.59], [-10.996, -1.248, 22.59]]}, "structure_relaxed_by_DFT": {"cell_angstrom": [[-5.251, 4.398, 0.0], [-5.251, -8.795, 0.0], [0.0, 0.0, 28.09]], "elements": ["O", "O", "O", "O", "O", "O", "Ge", "Ge", "Ge", "Ge", "Ge", "Ge", "O", "O", "O", "O", "O", "O", "O", "O", "O", "O", "O", "O", "Ge", "Ge", "Ge", "Ge", "Ge", "Ge", "O", "O", "O", "O", "O", "O", "O", "O", "O", "O", "O", "O", "Ge", "Ge", "Ge", "Ge", "Ge", "Ge", "O", "O", "O", "O", "O", "O", "O", "O", "O", "O", "O", "O", "Ge", "Ge", "Ge", "Ge", "Ge", "Ge", "O", "O", "O", "O", "O", "O", "Ag", "Ag", "Ag", "Ag", "Ag", "Ag", "Ag", "Ag", "Ag", "Ag", "Ag", "Ag", "Ag", "Ag", "Ag", "Ag", "Ag", "Ag", "Ag", "Ag", "Ag", "Ag", "Ag", "Ag", "Ag", "Ag", "Ag", "Ag", "Ag", "Ag", "Ag", "Ag"], "positions_angstrom": [[-4.482, -5.85, 5.5], [-4.482, 2.945, 5.5], [-4.482, -1.453, 5.5], [-7.107, -0.744, 5.5], [-7.107, -5.141, 5.5], [-1.856, -0.744, 5.5], [-5.96, -1.858, 6.359], [-5.96, -6.256, 6.359], [-5.96, 2.539, 6.359], [-8.584, -4.736, 6.359], [-3.334, -0.338, 6.359], [-3.334, -4.736, 6.359], [-7.234, -2.987, 7.022], [-1.984, 1.41, 7.022], [-1.984, -2.987, 7.022], [-9.86, -3.606, 7.022], [-4.609, 0.791, 7.022], [-4.609, -3.606, 7.022], [-5.839, -1.297, 8.082], [-5.839, -5.695, 8.082], [-5.839, 3.101, 8.082], [-3.214, -5.298, 8.081], [-8.464, -5.298, 8.081], [-3.214, -0.901, 8.081], [-7.322, -2.256, 8.756], [-7.322, -6.653, 8.756], [-2.072, -2.256, 8.756], [-9.948, -4.34, 8.756], [-4.697, 0.057, 8.756], [-4.697, -4.34, 8.756], [-8.826, -3.053, 9.501], [-3.576, 1.344, 9.501], [-3.576, -3.053, 9.501], [-6.201, -3.543, 9.501], [-6.201, -7.941, 9.501], [-6.201, 0.854, 9.501], [-7.375, -1.358, 10.414], [-7.412, -5.733, 10.448], [-2.144, -1.351, 10.415], [-4.766, -5.254, 10.434], [-4.783, 3.537, 10.425], [-4.747, -0.834, 10.423], [-8.843, -2.182, 11.188], [-3.686, 2.245, 11.196], [-3.647, -2.171, 11.146], [-6.278, -4.437, 11.21], [-1.023, -0.058, 11.163], [-6.236, -0.012, 11.175], [-7.74, -3.534, 12.023], [-2.53, 0.882, 11.815], [-2.506, -3.506, 11.828], [-5.122, -7.5, 11.854], [-5.15, 1.333, 11.97], [-5.142, -3.06, 11.864], [-6.362, -0.89, 12.778], [-6.269, -5.234, 12.911], [-1.163, -0.858, 12.88], [-3.709, -5.715, 12.828], [-3.749, 3.038, 12.888], [-3.702, -1.365, 12.848], [-5.343, -6.7, 13.458], [-5.255, 2.038, 13.785], [-5.21, -2.234, 13.506], [-8.005, -4.438, 13.749], [-2.625, 0.135, 13.45], [-7.933, 0.085, 13.438], [-6.29, -2.382, 14.857], [-6.808, -7.411, 14.28], [-6.757, 1.02, 14.458], [-9.44, -3.182, 14.493], [-4.05, 0.596, 14.394], [-4.09, -3.567, 14.294], [-10.361, 7.374, 16.279], [-9.026, 4.533, 16.542], [-7.763, 1.887, 16.35], [-11.689, 3.588, 16.406], [-10.354, 0.595, 16.359], [-9.003, -2.057, 16.406], [-12.93, -0.526, 16.291], [-6.385, 5.594, 16.477], [-4.422, 4.785, 18.365], [-8.388, 6.504, 18.383], [-7.062, 3.692, 18.388], [-11.033, 5.412, 18.366], [-9.7, 2.577, 18.36], [-8.397, -0.131, 18.341], [-12.304, 1.49, 18.33], [-11.002, -1.233, 18.361], [-10.355, 7.281, 20.346], [-9.042, 4.533, 20.346], [-7.73, 1.784, 20.346], [-11.668, 3.433, 20.346], [-10.355, 0.685, 20.346], [-9.042, -2.064, 20.346], [-12.98, -0.415, 20.346], [-6.417, 5.632, 20.346], [-4.448, 4.808, 22.384], [-8.386, 6.457, 22.384], [-7.073, 3.708, 22.384], [-11.011, 5.357, 22.384], [-9.698, 2.609, 22.384], [-8.386, -0.14, 22.384], [-12.324, 1.509, 22.384], [-11.011, -1.239, 22.384]]}, "notes_on_the_results": {"warnings": ["The ceramic's top, from which the height is taken, is at its highest O, and 0.42 Å above the bare face's. Of the atoms in its outer 1 Å, 1 of 6 O has risen by 0.42 Å, 2 of 6 Ge have risen by 0.17 to 0.21 Å, 2 of 6 O have sunk by 0.15 to 0.16 Å and 3 of 6 Ge have sunk by 0.12 to 0.14 Å. The rest have kept their heights within 0.1 Å."]}, "run_times": ["search of a film's placings with PET-MAD (104 atoms): 116 s on 16 vCPUs (AMD EPYC).", "r²SCAN+rVV10 relaxation of a slab, 5 runs (32 to 104 atoms): 53 to 700 s each on 16 vCPUs (AMD EPYC, Intel Xeon).", "r²SCAN+rVV10 levels of a slab (104 atoms): 90 s on 16 vCPUs (AMD EPYC)."]}